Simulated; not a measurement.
{"property": "adsorption energy", "adsorbate": "IF5", "adsorbate_name": "iodine pentafluoride", "adsorbate_formula": "F5I", "surface": "α-cristobalite SiO₂(101) with 4.9 single silanols per nm²", "series": ["Adsorption of fluorinating gases on α-cristobalite SiO₂(101) with 4.9 single silanols per nm², changing the gas", "Adsorption of the compounds MF5 on α-cristobalite SiO₂(101) with 4.9 single silanols per nm², changing the central atom M", "Adsorption of IF5 on the metals, nitrides and oxides that meet in selective deposition, changing the surface"], "definition": "The energy of the slab with one adsorbate, less those of the relaxed clean slab and the free adsorbate, so that a negative one means binding. It has no zero-point, thermal or spin–orbit term.", "method": "Plane-wave PAW DFT, with a dipole correction and Gaussian smearing of 0.01 eV, extrapolated to none. r²SCAN+rVV10 relaxed the slabs at a cutoff of 570 eV with the Γ point. rev-vdW-DF2, RPBE-D3, HSE06-D3 and ωB97M-V are self-consistent single points on those structures, at 510 eV (570 for ωB97M-V). D3 is the dftd3 library's, with zero damping for RPBE and Becke–Johnson damping for HSE06. The free adsorbate is in a box, at Γ. The DFT code's cutoffs are the middle of a smooth edge, and its single points have its search for lower electronic states. The slab's runs have no spin, and that with the adsorbate was tested for a magnetic state.", "slab": "The slab was cut from the bulk crystal, with two sheets of tetrahedra. Its lowest layers are held at the bulk's places, and their cut bonds are capped with H. Its top was annealed with the learned potential PET-MAD-S 1.6, and r²SCAN+rVV10 then chose among several forms. Its cell has 64 O, 32 Si and 16 H, and one adsorbate on one side, which is 0.61 per nm².", "search": "The learned potential PET-MAD with D3 and another learned potential proposed poses from 208 starts and 48 further moves. DFT took a few steps in 10 trials, and went on to relax 4. The search was for the whole molecule, and didn't look for its reactions, whose products may lie much lower. Starts were put in contact, so a barrier may lie between the gas and a structure here.", "known_errors": "Against 14 measured energies of small molecules on hydroxylated silica, r²SCAN+rVV10 failed our check. It missed them by 0.51 eV on average (95% of their mean), mostly binding too strongly, and changes between like cases by 0.30 eV (326%). The other methods' errors in the energies were 83% in rev-vdW-DF2, 78% in RPBE-D3, 101% in HSE06-D3 and 93% in ωB97M-V. All but one of those cases set a powder against the best site of a small patch of glass, which has deep hollows and strained Si. They leave out additions across a Si–O bond, by a rule made after the first results. On quartz, the one crystal, r²SCAN+rVV10's error was 5%. None of those adsorbates had F or I. In 76 adsorptions of molecules on silicon and, less often, its oxide and nitride, mostly weak ones, the mean differences from our values corrected to CCSD(T) were 8% (0.05 eV) for r²SCAN+rVV10, 10% for rev-vdW-DF2, 12% for ωB97M-V, 15% for RPBE-D3 and 17% for HSE06-D3. In 70 random cases, two searches that were at least as thorough as this one differed by over 0.05 eV in five (by up to 1.2 eV, or about 50%), and in a sixth only one of them found a minimum with the molecule whole. So a lower structure is missed in a few per cent or more. In 25 cases, 1.3 to 2 times the area moved the energy by 0.02 eV on average (1%), and 0.19 at most. In 27 cases on nine crystalline faces, a slab half as thick again moved it by 0.01 eV on average (1%) and 0.08 at most, but on rutile TiO₂(110) the thickness moved it by up to 0.3 eV (12%).", "adsorption_energy_eV": {"r²SCAN+rVV10": -0.72, "rev-vdW-DF2": -0.62, "RPBE-D3": -0.54, "HSE06-D3": -0.7, "ωB97M-V": -0.69}, "agreement": "The 5 functionals agree on the sign. They span 0.18 eV, or 25% of r²SCAN+rVV10's value.", "log10_of_the_desorption_rate_per_s": {"about": "Only an estimate, which takes the binding energy for the barrier. Its prefactor of 1e16 per second is assumed, and could be off by two or three powers of ten. Each 0.1 eV of error in the energy is about another, and r²SCAN+rVV10 mostly binds too strongly, so the true rate is probably higher, and may lie outside the range. A reaction may come first.", "150 °C": {"r²SCAN+rVV10": 7, "range_over_the_functionals": [7, 10]}, "300 °C": {"r²SCAN+rVV10": 10, "range_over_the_functionals": [10, 11]}}, "in_r²SCAN+rVV10": {"geometry": {"about": "A bond here is a distance within 0.4 Å of the sum of two covalent radii, or 0.3 Å with H.", "binding": "No atom of it is within bonding distance of the surface. It accepts 1 hydrogen bond.", "hydrogen_bonds_ang": [{"surface O–H···F": 1.82}], "height_of_its_lowest_F_over_the_outermost_O_ang": 1.43, "its_most_changed_bonds_free_and_adsorbed_ang": {"I–F": [[1.891, 1.946], [1.892, 1.919], [1.892, 1.887], [1.828, 1.833]]}, "largest_move_in_the_slab_but_for_H_ang": {"O": 0.26}, "shortest_distance_to_its_periodic_images_ang": 9.3}, "parts_of_the_energy_eV": {"straining_the_slab": 0.2, "straining_the_adsorbate": 0.08, "joining_the_two_in_those_shapes": -1.0}, "rVV10's_term_within_the_whole_eV": -0.22, "bader_charges_e": {"net_on_the_adsorbate's_atoms": -0.03, "at_its_closest_bonds_before_and_after": {"surface H (which had bonds to 1 O)": [0.62, 0.64], "adsorbate F (which had bonds to 1 I)": [-0.64, -0.68]}}, "dipole_of_the_free_adsorbate_debye": 2.33, "shift_of_the_vacuum_level_on_adsorption_eV": 0.28, "vibrations": {"about": "Harmonic and unscaled. The slab is fixed. Modes against the surface are rough, and those under 100 cm⁻¹ aren't listed.", "free_per_cm": [692, 625, 624, 601, 582, 356, 356, 304, 261, 197, 179, 179], "adsorbed_per_cm": [682, 606, 604, 561, 521, 371, 364, 318, 257, 229, 189, 176, 103], "change_of_zero_point_energy_on_adsorption_eV": 0.02}, "structure": {"about": "In Å, from the slab's nearest atom, with z along the outward normal.", "cell_ang": [[12.857, 0.0, 0.0], [-2.052, 12.692, 0.0], [0.0, 0.0, 29.0]], "adsorbate": ["I 2.35 -1.72 1.25", "F 1.93 -3.55 1.03", "F 0.44 -1.36 1.14", "F 4.06 -2.14 1.93", "F 2.53 0.02 2.03", "F 1.86 -2.11 2.98"], "nearest_atoms_of_the_slab": ["H 0.00 0.00 0.00", "H 3.70 1.09 0.43", "H 4.95 -2.72 -0.41", "O 0.11 0.52 -0.81", "O 4.04 -2.83 -0.73", "O 3.75 0.58 -0.38", "O 0.87 -1.67 -2.17", "O 2.27 -3.81 -2.44", "Si 0.02 -0.29 -2.22", "O -0.25 -4.05 -1.73", "Si 3.82 -3.48 -2.21", "Si 0.78 -3.22 -2.65"]}}, "orbital_levels_from_the_vacuum_eV": {"about": "A thin slab's edges differ from a thick crystal's, and may be those of either face. An empty level within 1.2 eV of the vacuum is left out.", "r²SCAN+rVV10": {"clean_slab_over_the_whole_zone": {"highest_filled": -8.31, "lowest_empty": -1.59}, "free_adsorbate": {"highest_filled": -9.46, "lowest_empty": -3.2}, "with_the_adsorbate_on_the_mesh": {"highest_filled": -8.57, "lowest_empty": -3.03, "shares_of_those_on_the_adsorbate": [0.0, 0.92]}}, "HSE06": {"clean_slab_over_the_whole_zone": {"highest_filled": -9.17, "lowest_empty": -1.4}, "free_adsorbate": {"highest_filled": -10.3, "lowest_empty": -2.95}, "with_the_adsorbate_on_the_mesh": {"highest_filled": -9.46, "lowest_empty": -2.73, "shares_of_those_on_the_adsorbate": [0.0, 0.92]}}}, "runs_below": "They are those on the slab with its adsorbate, and any that ran out of memory. The references' had like inputs, and are left out with their warnings. The first steps were stopped after six on purpose, which the DFT code can call a failure.", "run_times": ["relaxations with a learned potential, and not DFT (118 atoms): 26 s on one shared H100.", "search for poses with the learned potential PET-MAD-S 1.6.0 and D3 (118 atoms): 1,080 s on 16 vCPUs (Intel Xeon).", "r²SCAN+rVV10 first steps from several poses in the DFT code, 3 runs (118 atoms): 205 to 426 s each on 8 vCPUs (AMD EPYC).", "r²SCAN+rVV10 relaxation, 4 runs (118 atoms): 28 to 232 s each on 8 vCPUs (AMD EPYC).", "r²SCAN+rVV10 forces at displaced structures, for vibrations, in the DFT code (118 atoms): 1,141 s on 8 vCPUs (AMD EPYC).", "run in the DFT code that needed more memory, 2 runs: 98 to 166 s each on 8 vCPUs (AMD EPYC).", "r²SCAN+rVV10 single point, 2 runs (118 atoms): 94 to 150 s each on 16 vCPUs (AMD EPYC).", "rev-vdW-DF2 and RPBE single points (118 atoms): 31 s on 8 vCPUs (AMD EPYC).", "HSE06 single point (118 atoms): 19 s on one H200.", "ωB97M-V single point (118 atoms): 30 s on one H200."]}